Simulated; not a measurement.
{"title": "NH₃(g) → NH₂* + H*, at the two atoms of one dimer (bare Ge and bare Sn) on otherwise H-covered Ge(001)-2×1", "sort": "dissociative adsorption", "process": "epitaxy on Ge from the vapour, or its doping, pretreatment or contamination", "equation": "NH₃(g) → NH₂* + H*", "surface": "H-covered Ge(001)-2×1: rows of dimers, eight to a cell. Each dangling bond bears H, except at the reacting site. The site is the two atoms of one dimer (Ge and Sn), which are bare. What it costs to uncover a site isn't counted. In the equation, * marks a group on the surface.", "molecules": ["ammonia"], "series": [{"series": "dissociative adsorption, as the site's atoms change (reaction: NH₃(g) → NH₂* + H*; crystal: Ge; face: (001)-2×1; cover of the other sites: H; site: the two atoms of one dimer)", "what_changes": "the site's atoms", "here": "at the two atoms of one dimer (bare Ge and bare Sn)"}, {"series": "dissociative adsorption, as the reaction changes (crystal: Ge; face: (001)-2×1; cover of the other sites: H; at the two atoms of one dimer (bare Ge and bare Sn))", "what_changes": "the reaction", "here": "NH₃(g) → NH₂* + H*"}, {"series": "dissociative adsorption, as the cover of the other sites changes (reaction: NH₃(g) → NH₂* + H*; crystal: Ge; face: (001)-2×1; at the two atoms of one dimer (bare Ge and bare Sn))", "what_changes": "the cover of the other sites", "here": "H"}], "method": {"slab": "The slab has 7 atomic layers, and was built at the bulk's r²SCAN+rVV10 lattice constants. Its lowest two layers are held, as is the underside's ending of H. The top's reconstruction and cover were chosen, and weren't tested against others. For this record DFT relaxed all but the 64 held atoms of the slab's 158 (SnGe₁₁₁H₄₆), in a periodic cell of 16.00 by 16.00 Å at 90° (2.56 nm²) that is 25 Å high.", "dft": "Plane-wave PAW DFT in our DFT code, with a cutoff of 510 eV (around which the plane waves fade out), the single k-point (0.25, 0.25), Gaussian smearing of 0.02 eV and a dipole correction. Each gas is one molecule in a box, at the same cutoff. Structures were converged on r²SCAN+rVV10's own forces, to 0.03 eV/Å unless a doubt says otherwise, by our optimiser, in which a learned potential only chooses the next point. Each energy is then a single point with a search for lower electronic states, magnetic ones included. The values in HSE06-D3(BJ), rev-vdW-DF2 and RPBE are such single points on r²SCAN+rVV10's structures, and not those methods' own minima or saddles. RPBE has no dispersion term, so can put a state that dispersion binds, as it does a large adsorbed molecule, far too high.", "search": "Paths were searched with the potential PET-MAD (PET-MAD-S 1.6, learned from r²SCAN without spin), with D3(BJ) added. From 2 choices of reacting atoms it relaxed 99 poses with the bonds half made, tried to climb from 14 of them to saddles, and drove the bonds from 10 other starts, and found 23 paths, repeats included. The choices were of these sorts: NH₂ goes to the Ge atom and H to the Sn atom; NH₂ goes to the Sn atom and H to the Ge atom. 2 of the lowest paths were then tried in DFT. The record gives one that runs downhill from the gas if there is one, and otherwise the lowest, preferring those without side reactions. Each saddle has a negative curvature in DFT, and was followed down on both sides. A lower path, or another reaction altogether, may exist. Any barrier between the gas and the path's start wasn't searched for in DFT.", "clusters": "A value “on a cluster” is the slab's in HSE06-D3(BJ), plus the named method's less HSE06-D3(BJ)'s on H15Ge8NSn, which is cut from each structure around the reacting atoms, with H on its 12 cut bonds. A gas is its own cluster. Those runs are our DFT code's, all-electron and scalar-relativistic, with the functionals in x2c-TZVPPall with added diffuse functions, and with no counterpoise correction. Whatever the cluster leaves out, such as most of a molecule's binding by dispersion, stays the hybrid's. As a test of the cut, the change from r²SCAN+rVV10 to HSE06-D3(BJ) in the barrier differs by 0.03 eV between cluster and slab, or 2% of that value.", "zero_point_terms": "They are harmonic, from the vibrations of 10 atoms at and around the reacting bonds, with all the others held. Each is for r²SCAN+rVV10's own states, and needn't suit a method whose value is between others.", "warnings": "The optimiser's points go through the program's interface for dynamics, which can warn of a trajectory's energy whenever the search jumps to an unrelated structure. A real change of electronic state at a given structure shows against its single point, and is then listed as a doubt."}, "known_errors": ["This sort of step missed our check against measurements. Against 3 measured activation energies of hydrides' and HCl's sticking on Si(001) and Ge(001), with zero-point terms added and the lowest of our mechanisms for each, r²SCAN+rVV10 was off by 0.33 eV on average (98% of their mean size), and too low in each. On the same structures the error was 0.26 eV (77%) in HSE06-D3(BJ), 0.21 eV (62%) in rev-vdW-DF2, 0.19 eV (57%) in RPBE. An apparent activation energy of sticking is only a rough measure of the saddle's energy from the gas.", "In 94 random steps of this kind, a second search with two to four times the tries found a path more than 0.1 eV lower, or one with no barrier, in 6, where barriers averaged 1.0 eV. Six slower ones hadn't ended, and neither search can find a mechanism that wasn't among its routes.", "On our structures, mostly of non-metals, VASP's single points repeated 133 of r²SCAN+rVV10's barriers to 0.008 eV on average (1% of their mean size), and 159 reaction energies to 0.012 eV (1%). A finer k-mesh moved such values by under 0.01 eV on average (under 1%), and by 0.17 eV at most.", "Energies are electronic ones, extrapolated to no smearing, with no zero-point, thermal or entropy terms and no spin–orbit coupling. They hold for this slab and coverage, and the slab's size wasn't varied for this case."], "reacting_bonds": {"site_and_mechanism": "NH₂ goes to the Ge atom and H to the Sn atom", "bonds_to_form": ["N159–Ge11", "H160–Sn12"], "bonds_to_break": ["N159–H160"]}, "outcome": "One saddle was found on the path.", "values": [{"quantity": "barrier", "definition": "The energy of the saddle less that of the path's start.", "eV": {"r²SCAN+rVV10": 1.57, "HSE06-D3(BJ)": 1.69, "rev-vdW-DF2": 1.62, "RPBE": 1.68, "ωB97M-V on a cluster": 1.81}, "agreement": "The slab's 3 methods with dispersion span 0.12 eV, or 8% of r²SCAN+rVV10's value.", "zero_point_term_to_add_eV": {"r²SCAN+rVV10": -0.22}}, {"quantity": "saddle's energy from the gas", "definition": "The energy of the saddle less that of the reactants apart. It's negative where the saddle lies below the gas's level.", "eV": {"r²SCAN+rVV10": 0.42, "HSE06-D3(BJ)": 0.56, "rev-vdW-DF2": 0.64, "RPBE": 1.04, "ωB97M-V on a cluster": 0.63}, "agreement": "The slab's 3 methods with dispersion agree on the sign, and span 0.22 eV, or 52% of r²SCAN+rVV10's value. RPBE, without dispersion, has the same sign as r²SCAN+rVV10.", "zero_point_term_to_add_eV": {"r²SCAN+rVV10": -0.1}}, {"quantity": "reverse barrier", "definition": "The energy of the saddle less that of the path's end.", "eV": {"r²SCAN+rVV10": 1.18, "HSE06-D3(BJ)": 1.26, "rev-vdW-DF2": 1.01, "RPBE": 1.11, "ωB97M-V on a cluster": 1.47}, "agreement": "The slab's 3 methods with dispersion span 0.25 eV, or 21% of r²SCAN+rVV10's value.", "zero_point_term_to_add_eV": {"r²SCAN+rVV10": -0.03}}, {"quantity": "adsorption energy", "definition": "The energy of the path's start less that of the reactants apart. It's negative where the gas binds. In that state Ge11–N159 formed already, though none of the step's bonds has parted. Only places near the reacting sites were searched.", "eV": {"r²SCAN+rVV10": -1.15, "HSE06-D3(BJ)": -1.13, "rev-vdW-DF2": -0.98, "RPBE": -0.64, "ωB97M-V on a cluster": -1.18}, "agreement": "The slab's 3 methods with dispersion agree on the sign, and span 0.17 eV, or 15% of r²SCAN+rVV10's value. RPBE, without dispersion, has the same sign as r²SCAN+rVV10.", "zero_point_term_to_add_eV": {"r²SCAN+rVV10": 0.12}}, {"quantity": "reaction energy", "definition": "The energy of the path's end less that of the reactants apart. It's negative where the step releases energy. The product is the minimum in which this path ends, and may not be the lowest.", "eV": {"r²SCAN+rVV10": -0.76, "HSE06-D3(BJ)": -0.7, "rev-vdW-DF2": -0.37, "RPBE": -0.07, "ωB97M-V on a cluster": -0.84}, "agreement": "The slab's 3 methods with dispersion agree on the sign, and span 0.39 eV, or 51% of r²SCAN+rVV10's value. RPBE, without dispersion, has the same sign as r²SCAN+rVV10.", "zero_point_term_to_add_eV": {"r²SCAN+rVV10": -0.07}}], "rate_constants": {"about": "log₁₀ of rates in s⁻¹ over one saddle at one site, by harmonic transition-state theory. Each takes its method's energies, and r²SCAN+rVV10's quantum vibrations of the atoms that the zero-point terms cover, with those under 50 cm⁻¹ raised to that. The spread is that of the methods with dispersion. It isn't the whole error, since tunnelling, other paths, anharmonic motion and the other atoms' entropy are left out. None is given where a barrier is too low for the theory, or from a molecule that the method binds by under 3kT. They haven't been checked against measurements, and aren't rates of growth or etching.", "tables": [{"of": "From the gas over the saddle. It's for a free site and an ideal gas at 1 Torr, and holds while adsorbed molecules mostly desorb again. None is given where they would mostly fill the site.", "rates": [{"celsius": 300, "log10_per_second": {"r²SCAN+rVV10": -0.8, "HSE06-D3(BJ)": -2.0, "rev-vdW-DF2": -2.7, "RPBE": -6.2, "ωB97M-V on a cluster": -2.6}, "spread_in_decades": 1.9}, {"celsius": 400, "log10_per_second": {"r²SCAN+rVV10": -0.3, "HSE06-D3(BJ)": -1.4, "rev-vdW-DF2": -1.9, "RPBE": -4.9, "ωB97M-V on a cluster": -1.8}, "spread_in_decades": 1.6}, {"celsius": 500, "log10_per_second": {"r²SCAN+rVV10": 0.1, "HSE06-D3(BJ)": -0.8, "rev-vdW-DF2": -1.3, "RPBE": -3.9, "ωB97M-V on a cluster": -1.3}, "spread_in_decades": 1.4}]}, {"of": "From the path's start over the saddle. The molecule can desorb instead, so this doesn't rank gases by how readily they react.", "rates": [{"celsius": 300, "log10_per_second": {"r²SCAN+rVV10": 0.0, "HSE06-D3(BJ)": -1.1, "rev-vdW-DF2": -0.4, "RPBE": -1.0, "ωB97M-V on a cluster": -2.1}, "spread_in_decades": 2.1}, {"celsius": 400, "log10_per_second": {"r²SCAN+rVV10": 1.8, "HSE06-D3(BJ)": 0.9, "rev-vdW-DF2": 1.4, "RPBE": 1.0, "ωB97M-V on a cluster": 0.0}, "spread_in_decades": 1.8}, {"celsius": 500, "log10_per_second": {"r²SCAN+rVV10": 3.1, "HSE06-D3(BJ)": 2.3, "rev-vdW-DF2": 2.8, "RPBE": 2.4, "ωB97M-V on a cluster": 1.6}, "spread_in_decades": 1.5}]}, {"of": "Backwards from the path's end over the saddle.", "rates": [{"celsius": 300, "log10_per_second": {"r²SCAN+rVV10": 2.0, "HSE06-D3(BJ)": 1.3, "rev-vdW-DF2": 3.5, "RPBE": 2.6, "ωB97M-V on a cluster": -0.5}, "spread_in_decades": 4.0}, {"celsius": 400, "log10_per_second": {"r²SCAN+rVV10": 3.5, "HSE06-D3(BJ)": 2.9, "rev-vdW-DF2": 4.8, "RPBE": 4.0, "ωB97M-V on a cluster": 1.3}, "spread_in_decades": 3.5}, {"celsius": 500, "log10_per_second": {"r²SCAN+rVV10": 4.6, "HSE06-D3(BJ)": 4.1, "rev-vdW-DF2": 5.7, "RPBE": 5.1, "ωB97M-V on a cluster": 2.7}, "spread_in_decades": 3.0}]}]}, "states": {"about": "All of these are r²SCAN+rVV10's, unless a key names another method. An atom's number is its place in the cell, and a bonded neighbour is any atom within about 1.3 times the sum of the covalent radii, which at a saddle can be a mere contact. Energies count from the surface before the step, with any arriving gas far away. An imaginary wavenumber is from DFT's curvature along a direction that the optimiser's model gave, so its size is a lower limit. Stiff vibrations are the harmonic ones above 1300 cm⁻¹, of the atoms around the reacting bonds alone. Bader's charges are left out where their basins were doubtful, and on a slab with covalent bonds between like atoms, where their signs can mislead. Löwdin's are on another scale, and are too positive by the electrons that their orbitals miss, as their mean shows. A slab's gap and edges are those of the whole thin slab at its k-points, surface states and underside included, so they aren't the material's own. Those points omit Γ, so they can overstate even the slab's gap, and serve only to compare states. Where a molecule has no bound empty level, its LUMO is a state of its box. The dipole is the whole cell's, and is positive where its positive end is on top.", "in_order": [{"state": "the surface before the step", "is": "a minimum", "bonded_neighbours_Å": {"Ge11": "Ge23 2.43, Ge27 2.43, Sn12 2.73", "Sn12": "Ge28 2.71, Ge24 2.71, Ge11 2.73"}, "loewdin_charges_e": {"Ge11": 0.16, "Sn12": 0.08, "mean of all atoms": 0.03}, "gap_eV": {"r²SCAN+rVV10": 1.06, "HSE06-D3(BJ)": 1.44}, "band_edges_from_the_vacuum_eV": {"r²SCAN+rVV10": {"highest_filled": -5.06, "lowest_empty": -4.01}, "HSE06-D3(BJ)": {"highest_filled": -5.22, "lowest_empty": -3.78}}, "dipole_e_Å": 0.17}, {"state": "the arriving gas", "is": "a molecule of NH₃", "lengths_Å": {"N159–H160": 1.01}, "stiff_vibrations_per_cm": [1670, 1671, 3473, 3592, 3595], "bonded_neighbours_Å": {"N159": "H160 1.01, H161 1.01, H162 1.01", "H160": "N159 1.01"}, "loewdin_charges_e": {"N159": -0.82, "H160": 0.33, "mean of all atoms": 0.04}, "homo_lumo_gap_eV": {"r²SCAN+rVV10": 6.23, "HSE06-D3(BJ)": 6.76}}, {"state": "the path's start", "is": "a minimum", "energy_eV": -1.15, "lengths_Å": {"N159–Ge11": 2.14, "H160–Sn12": 3.65, "N159–H160": 1.02}, "stiff_vibrations_per_cm": [1636, 1643, 3439, 3559, 3560], "bonded_neighbours_Å": {"Ge11": "N159 2.14, Ge23 2.45, Ge27 2.45, Sn12 2.76", "Sn12": "Ge28 2.70, Ge24 2.70, Ge11 2.76", "N159": "H160 1.02, H162 1.02, H161 1.02, Ge11 2.14", "H160": "N159 1.02"}, "loewdin_charges_e": {"Ge11": 0.19, "Sn12": 0.0, "N159": -0.63, "H160": 0.37, "mean of all atoms": 0.03}, "gap_eV": {"r²SCAN+rVV10": 1.71, "HSE06-D3(BJ)": 2.09}, "dipole_e_Å": 0.71}, {"state": "the saddle", "is": "a saddle", "energy_eV": 0.42, "lengths_Å": {"N159–Ge11": 1.95, "H160–Sn12": 1.91, "N159–H160": 1.64}, "angles_deg": {"H160–N159–Ge11": 87, "N159–H160–Sn12": 126}, "imaginary_wavenumber_per_cm": 1100, "stiff_vibrations_per_cm": [1533, 3457, 3563], "bonded_neighbours_Å": {"Ge11": "N159 1.95, Ge23 2.43, Ge27 2.43, Sn12 2.66", "Sn12": "H160 1.91, Ge28 2.62, Ge24 2.62, Ge11 2.66", "N159": "H161 1.02, H162 1.02, Ge11 1.95", "H160": "Sn12 1.91"}, "loewdin_charges_e": {"Ge11": 0.27, "Sn12": 0.12, "N159": -0.73, "H160": 0.09, "mean of all atoms": 0.03}, "gap_eV": {"r²SCAN+rVV10": 1.76, "HSE06-D3(BJ)": 2.16}, "dipole_e_Å": 0.42}, {"state": "the path's end", "is": "a minimum", "energy_eV": -0.76, "lengths_Å": {"N159–Ge11": 1.86, "H160–Sn12": 1.72, "N159–H160": 4.13}, "stiff_vibrations_per_cm": [1553, 1852, 3500, 3593], "bonded_neighbours_Å": {"Ge11": "N159 1.86, Ge23 2.45, Ge27 2.45, Sn12 2.69", "Sn12": "H160 1.72, Ge28 2.61, Ge24 2.61, Ge11 2.69", "N159": "H161 1.01, H162 1.01, Ge11 1.86", "H160": "Sn12 1.72"}, "loewdin_charges_e": {"Ge11": 0.37, "Sn12": 0.32, "N159": -0.81, "H160": -0.07, "mean of all atoms": 0.03}, "gap_eV": {"r²SCAN+rVV10": 1.74, "HSE06-D3(BJ)": 2.14}, "dipole_e_Å": 0.18}]}, "structures": {"about": "Positions in Å of the reacting groups and the atoms that hold them, with the vacuum along +z. The slab is periodic in its plane, so two bonded atoms may be printed a cell apart. The minima and saddles are r²SCAN+rVV10's.", "the path's start": "Ge11 8.87 8.00 15.21; Sn12 11.52 8.00 16.00; Ge23 8.10 5.98 14.05; Ge24 11.90 6.07 14.15; Ge27 8.10 10.02 14.05; Ge28 11.90 9.93 14.15; N159 7.72 8.00 17.02; H160 8.35 7.99 17.81; H161 7.13 7.17 17.06; H162 7.13 8.82 17.07", "the saddle": "Ge11 8.76 8.00 15.23; Sn12 11.38 8.00 15.66; Ge23 8.08 5.96 14.09; Ge24 11.93 5.95 14.11; Ge27 8.08 10.04 14.09; Ge28 11.93 10.05 14.11; N159 8.62 8.00 17.17; H160 10.25 8.00 17.19; H161 8.18 7.18 17.58; H162 8.18 8.82 17.58", "the path's end": "Ge11 8.58 8.00 15.40; Sn12 11.26 8.00 15.56; Ge23 8.10 5.99 14.07; Ge24 11.92 5.94 14.09; Ge27 8.10 10.01 14.07; Ge28 11.92 10.06 14.09; N159 7.77 8.00 17.07; H160 11.90 8.00 17.16; H161 7.18 7.18 17.22; H162 7.20 8.82 17.23"}, "run_times": ["relaxations with the learned potential PET-MAD and D3(BJ) (158 atoms): 48 s on 8 vCPUs (AMD EPYC).", "r²SCAN+rVV10 relaxation in our DFT code, with the learned potential PET-MAD choosing the steps, 6 runs (158 to 162 atoms): 89 to 271 s each on 16 vCPUs (AMD EPYC, Intel Xeon).", "r²SCAN+rVV10 single point in our DFT code, with a search for lower electronic states, 9 runs (158 to 162 atoms): 179 to 511 s each on 16 vCPUs (AMD EPYC, AMD EPYC 9755, Intel Xeon, Intel Xeon 6975P-C).", "search for the step's paths with the learned potential PET-MAD and D3(BJ) (162 atoms): 3,051 s on 16 vCPUs (Intel Xeon).", "r²SCAN+rVV10 relaxation of a molecule in our DFT code, with the learned potential PET-MAD choosing the steps (4 atoms): 12 s on 8 vCPUs (AMD EPYC).", "r²SCAN+rVV10 single point of a molecule in our DFT code, with a search for lower electronic states (4 atoms): 13 s on 8 vCPUs (AMD EPYC).", "r²SCAN+rVV10 search for saddles and their ends in our DFT code, with the learned potential PET-MAD choosing the steps (162 atoms): 2,384 s on 16 vCPUs (AMD EPYC).", "rev-vdW-DF2 single point of a molecule in our DFT code, with a search for lower electronic states (4 atoms): 10 s on 8 vCPUs (AMD EPYC).", "RPBE single point of a molecule in our DFT code, with a search for lower electronic states (4 atoms): 6 s on 8 vCPUs (AMD EPYC).", "HSE06-D3(BJ) single point of a molecule in our DFT code, with a search for lower electronic states (4 atoms): 11 s on 8 vCPUs (AMD EPYC).", "rev-vdW-DF2 single point in our DFT code, with a search for lower electronic states (158 atoms): 492 s on 16 vCPUs (Intel Xeon).", "RPBE single point in our DFT code, with a search for lower electronic states (158 atoms): 522 s on 16 vCPUs (Intel Xeon).", "HSE06-D3(BJ) single point in our DFT code, with a search for lower electronic states (158 atoms): 45 s on one H100.", "rev-vdW-DF2 single points on 3 structures in our DFT code, with a search for lower electronic states (162 atoms): 1,201 s on 16 vCPUs (Intel Xeon).", "RPBE single points on 3 structures in our DFT code, with a search for lower electronic states (162 atoms): 672 s on 16 vCPUs (AMD EPYC).", "HSE06-D3(BJ) single points on 3 structures in our DFT code, with a search for lower electronic states (162 atoms): 117 s on one H100.", "r²SCAN+rVV10 force constants by finite differences in our DFT code, 4 runs (158 to 162 atoms): 2,038 to 3,409 s each on 16 vCPUs (AMD EPYC, Intel Xeon).", "r²SCAN+rVV10 force constants by finite differences in our DFT code (4 atoms): 40 s on 8 vCPUs (AMD EPYC).", "single points of a molecule or a capped cluster in HSE06-D3(BJ), ωB97M-V, r²SCAN+rVV10, in a triple-zeta basis, in our DFT code, 2 runs (4 to 21 atoms): 6 to 40 s each on 8 vCPUs (AMD EPYC).", "single points of a molecule or a capped cluster in HSE06-D3(BJ), ωB97M-V, r²SCAN+rVV10, in a triple-zeta basis, in our DFT code, 3 runs (25 atoms): 37 to 44 s each on 16 vCPUs (AMD EPYC, AMD EPYC 9755, Intel Xeon)."]}